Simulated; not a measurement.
{"property": "how strain changes a hop's barrier", "host": "α-Al2O3", "formula": "Al2O3", "defect": "an interstitial K", "symbol": "K_i", "method": "Plane-wave PAW DFT, in a supercell of 190 sites with one k-point away from Γ, Gaussian smearing of 0.01 eV and no symmetry, at 0 K and without vibrations, dispersion or spin–orbit coupling. The starts are the lowest form and the highest saddle of the lowest path for long-range travel that a search with elastic bands had found in r²SCAN, without strain and with an older build. r²SCAN relaxed the atoms to 0.005 eV/Å without strain, and to 0.01 at each strain of the series. The saddle, to twice those forces, came from a minimum-mode search that tested its curvature and order once but not its ends, and was mostly followed by relaxations across that mode and our own Newton steps along it. HSE06 and PBEsol each moved the atoms again, without strain. Each method has its own lattice and elastic constants, and its cutoff's middle is 570 eV in r²SCAN, 510 eV in HSE06 and 510 eV in PBEsol. Each relaxed cell was searched for lower electronic states. A strained one starts from the unstrained structure and magnetic order, so another form may come lower under strain. Dipoles come from the stress less the perfect supercell's, averaged over the defect's own symmetry. Charged formation energies have Kumagai and Oba's correction, with r²SCAN's static permittivity and its slope in the strain. Their dipoles take the band edge's own slope, in place of the program's estimated offset. A barrier is a plain difference of energies.", "known_error": "This kind missed its check against measurements. The main methods missed five measured migration volumes, all small, by 93% of their mean size on average. Only one was in a host with a gap, germanium, where r²SCAN has the right sign but over twice the size. No saddle's anisotropy was checked. A migration volume can depend on the supercell's size, mostly in oxides and Ge. In r²SCAN a larger supercell changed 13 of 77 migration volumes by over 10% and 0.5 Å³, with a median of 19% among those. Ten of them were among the 32 in oxides, and two among the five in Ge.", "definitions": "Strain and stress are positive in tension. The conventional cell's a lies along x and its b in the plane of x and y, and tensors are listed as xx, yy, zz, yz, xz and xy. The elastic dipole is minus the formation energy's slope in the strain, with the atoms' chemical potentials fixed. The relaxation volume is that energy's slope in the pressure, where 1 Å³ is 6.24 meV/GPa. It's the crystal's change of volume at a fixed number of sites. An atom's listed neighbours are only its nearest, and may leave out bonds that are over about a tenth longer. A charged defect's values depend on where its electrons go, and have the Fermi level tied to the valence band's top unless they name the conduction band. Where a strain splits either edge, dipoles and slopes take its mean. The barrier is the saddle's energy over the lowest form's, which needn't lie beside it, and leaves out the defect's formation. The migration dipole is the saddle's less the mean over the lowest form's orientations, and a positive migration volume means that pressure raises the barrier. Under biaxial strain the crystal is a film on the named plane with a free face, and under uniaxial stress a bar along the named direction with free sides, both by linear elasticity. Slopes are for the printed orientation under each equivalent plane or direction. The series takes at each sign the one that lowers the energy most, as if the defect could turn, and does so for the form and the saddle separately, so it gives the easiest copy of this hop, which needn't be enough for long-range travel. The barrier's slopes hold only while a strain splits the lowest form's orientations by less than kT.", "notes": ["In its lowest form the added K has taken a site of Al, and the atom between the sites is the Al that it ousted.", "Another saddle on the path lay within 0.15 eV of this one, and could become the highest under strain.", "Another path's top lay within 0.15 eV of this saddle, and could come lower under strain.", "This charge needn't be the stable one at a given Fermi level.", "Without strain, one such path runs only within one plane, or any equivalent one, and the search found none as low that spreads further.", "At a biaxial strain of +2% in r²SCAN, the saddle may have changed its form, as an atom moved 0.31 Å."], "host_crystal": {"space_group": "R-3c", "a_b_c_Å": {"r²SCAN": [4.759, 4.759, 12.996], "HSE06": [4.753, 4.753, 12.98], "PBEsol": [4.774, 4.774, 13.014]}, "volume_per_atom_Å3": {"r²SCAN": 8.5, "HSE06": 8.46, "PBEsol": 8.56}, "bulk_modulus_GPa": {"r²SCAN": 255, "HSE06": 258, "PBEsol": 242}, "elastic_constants_in_r²SCAN_GPa": {"C11": 499, "C12": 162, "C13": 119, "C14": 22, "C24": -22, "C33": 503, "C44": 150, "C56": 22, "C66": 168}, "band_gap_eV": {"r²SCAN": 7.15, "HSE06": 8.17, "PBEsol": 6.04}, "gap_under_pressure_meV_per_GPa": {"r²SCAN": 49.6, "HSE06": 51.3, "PBEsol": 49.4}}, "lowest_form": {"charge": 1, "net_spin_μB": 0, "structure_in_r²SCAN": {"point_group_within_0.1_Å": "1", "in_words": "One K has 3 O at 2.13 to 2.18 Å, 3 O at 2.46 to 2.57 Å, 7 Al at 2.85 to 3.08 Å and 2 O at 2.88 Å, and lies 0.54 Å from a site of Al, which in the perfect crystal has 6 neighbours at a mean 1.91 Å. One Al lies between the sites, with 6 O at 1.79 to 1.92 Å and 2 Al at 2.30 to 2.32 Å. The host's other largest moves are O by 0.53 Å, O by 0.47 Å, O by 0.45 Å and Al by 0.39 Å.", "nearest_atoms_Å": ["Al 0.00 1.43 0.40", "K 0.00 -1.43 -0.40", "O 1.00 0.48 -0.76", "O -0.75 0.15 1.50", "O -1.51 1.38 -0.67", "O -0.81 2.73 1.45", "O 1.53 1.50 1.47", "O 0.70 2.88 -0.66", "O 0.96 -3.30 -0.72", "O -2.12 -1.17 -0.76", "Al -0.04 1.39 2.70", "Al -0.01 1.45 -1.92", "O -0.76 -2.68 1.58", "O 1.53 -1.29 1.60", "Al 2.41 -0.03 0.67", "Al -0.01 -4.08 0.66", "Al -2.47 -0.02 0.63", "O -0.93 -2.71 -2.80", "O 1.59 -1.44 -2.79", "Al 2.41 -2.79 -1.55"]}, "Bader_charges_and_volumes_in_r²SCAN": "K +0.75 e and 12.0 Å³; Al +2.58 e and 2.8 Å³; the perfect host's Al +2.60 e and 3.1 Å³; the perfect host's O -1.73 e and 12.1 Å³", "elastic_dipole_eV": {"r²SCAN": [32.9, 36.4, 50.1, 0.3, 1.9, -1.5], "HSE06": [32.8, 36.4, 50.3, 0.3, 2.0, -1.5], "PBEsol": [30.6, 33.7, 47.7, 0.3, 1.5, -1.4]}, "relaxation_volume_Å3": {"r²SCAN": 25.2, "HSE06": 25.0, "PBEsol": 25.0}, "relaxation_volume_with_the_Fermi_level_at_the_conduction_band_Å3": {"r²SCAN": 33.2, "HSE06": 33.2, "PBEsol": 32.9}}, "saddle": {"charge": 1, "net_spin_μB": 0, "structure_in_r²SCAN": {"point_group_within_0.1_Å": "1", "in_words": "One K lies between the sites, with 2 O at 2.05 to 2.07 Å, 4 O at 2.35 to 2.52 Å, 6 Al at 2.43 to 2.72 Å and 1 O at 2.88 Å. One Al lies between the sites, with 4 O at 1.78 to 1.91 Å, 2 O at 2.08 Å and 1 Al at 2.43 Å. One O lies between the sites, with 3 Al at 1.82 to 2.02 Å and 1 K at 2.07 Å. A site of Al, which in the perfect crystal has 6 neighbours at a mean 1.91 Å, is empty, with 2 O at 1.87 to 1.90 Å and 3 O at 2.08 to 2.14 Å from its middle. A site of O, which in the perfect crystal has 4 neighbours at a mean 1.91 Å, is empty, with 3 Al at 1.97 to 2.04 Å from its middle. The host's other largest moves are O by 0.48 Å, Al by 0.35 Å and O by 0.33 Å.", "nearest_atoms_Å": ["O -0.93 0.56 1.62", "K 0.39 0.69 0.03", "Al 0.43 -0.88 -2.13", "O 1.20 -2.29 -1.34", "O 1.44 0.54 -1.73", "Al -2.17 0.55 0.27", "O -1.21 -0.70 -1.34", "O -0.37 -2.09 -3.37", "Al 0.28 2.03 2.05", "Al 0.34 -0.86 2.26", "O -0.37 -2.07 1.04", "O 2.01 -0.94 -3.48", "O -0.30 0.55 -3.44", "O 1.96 -0.74 1.03", "O -1.09 2.16 3.31", "O 2.10 2.02 0.92", "O -1.22 1.84 -1.32", "Al 0.43 -0.80 -4.57", "Al 2.95 0.49 0.12", "Al 0.46 2.02 -2.29"]}, "Bader_charges_and_volumes_in_r²SCAN": "K +0.65 e and 11.3 Å³; Al +2.58 e and 3.1 Å³; O -1.64 e and 11.0 Å³", "elastic_dipole_eV": {"r²SCAN": [33.4, 20.8, 58.2, 0.5, -7.3, -0.1], "HSE06": [33.2, 20.6, 58.1, 0.5, -7.2, -0.1], "PBEsol": [30.4, 19.9, 52.7, 0.4, -6.7, 0.3]}, "relaxation_volume_Å3": {"r²SCAN": 24.0, "HSE06": 23.7, "PBEsol": 23.2}, "relaxation_volume_with_the_Fermi_level_at_the_conduction_band_Å3": {"r²SCAN": 31.9, "HSE06": 31.9, "PBEsol": 31.1}}, "hop": {"largest_moves_between_its_ends": "K by (0.0, -2.2, 0.0) Å", "barrier_eV": {"r²SCAN": 2.78, "HSE06": 2.77, "PBEsol": 2.46}, "migration_dipole_eV": {"r²SCAN": [-1.3, -13.8, 8.1, 0.5, -7.3, -0.1], "HSE06": [-1.3, -13.9, 7.8, 0.5, -7.2, -0.1], "PBEsol": [-1.7, -12.2, 5.0, 0.4, -6.7, 0.3]}, "migration_volume_Å3": {"r²SCAN": -1.2, "HSE06": -1.3, "PBEsol": -1.8}, "slopes_of_the_barrier": {"meV_per_%_of_biaxial_strain": {"(0 0 1)": {"r²SCAN": 189, "HSE06": 190, "PBEsol": 164}}, "meV_per_%_of_strain_under_uniaxial_stress": {"[1 0 0]": {"r²SCAN": -14, "HSE06": -14, "PBEsol": -10}, "[0 1 0]": {"r²SCAN": 117, "HSE06": 118, "PBEsol": 104}, "[1 1 0]": {"r²SCAN": 97, "HSE06": 97, "PBEsol": 79}}}, "classical_rates_with_an_assumed_prefactor_of_1e13_per_s": {"at_400_°C": {"log10_of_hops_per_s": {"r²SCAN": -7.8, "HSE06": -7.8, "PBEsol": -5.4}, "factor_at_1_GPa_of_pressure": {"r²SCAN": 1.1, "HSE06": 1.2, "PBEsol": 1.2}, "range_of_the_methods_in_decades": 2.4}, "at_1000_°C": {"log10_of_hops_per_s": {"r²SCAN": 2.0, "HSE06": 2.0, "PBEsol": 3.2}, "factor_at_1_GPa_of_pressure": {"r²SCAN": 1.1, "HSE06": 1.1, "PBEsol": 1.1}, "range_of_the_methods_in_decades": 1.2}}}, "agreement_of_the_methods": "Each of the defect's volumes and slopes has 3 methods. Of the 9 that aren't close to zero, they agree on every sign, and their range is a median 11% of the largest size.", "series_in_r²SCAN": {"hydrostatic_pressure": {"volume_change_%": [-1.5, 0.0, 1.5], "pressure_GPa": [3.96, 0.0, -3.71], "lowest_form": {"mean_distance_from_K_to_its_3_nearest_O_Å": [2.143, 2.156, 2.168]}, "saddle": {"mean_distance_from_K_to_its_2_nearest_O_Å": [2.056, 2.062, 2.07]}, "barrier_eV": [2.744, 2.779, 2.803]}, "biaxial_strain_on_(0 0 1)": {"strain_%": [-2.0, -1.0, 0.0, 1.0, 2.0], "stress_GPa": [-12.97, -6.27, 0.0, 5.85, 11.31], "volume_change_per_unit_strain": 1.53, "lowest_form": {"mean_distance_from_K_to_its_3_nearest_O_Å": [2.125, 2.14, 2.156, 2.172, 2.189]}, "saddle": {"mean_distance_from_K_to_its_2_nearest_O_Å": [2.045, 2.052, 2.062, 2.079, 2.101]}, "barrier_eV": [2.327, 2.57, 2.779, 2.946, 3.041]}, "uniaxial_stress_along_[1 0 0]_unless_another_is_named": {"strain_%": [-1.0, 0.0, 1.0], "stress_GPa": [-4.31, 0.0, 4.23], "volume_change_per_unit_strain": 0.54, "lowest_form": {"direction": ["[1 0 0]", null, "[0 1 0]"], "mean_distance_from_K_to_its_3_nearest_O_Å": [2.152, 2.156, 2.163]}, "saddle": {"direction": ["[0 1 0]", null, "[1 0 0]"], "mean_distance_from_K_to_its_2_nearest_O_Å": [2.06, 2.062, 2.066]}, "barrier_eV": [2.68, 2.779, 2.795]}}, "run_times": ["r²SCAN relaxation and search for lower states of the perfect supercell, in the DFT code (190 atoms): 118 s on 8 vCPUs (AMD EPYC).", "r²SCAN relaxation and search for lower states, in the DFT code (191 atoms): 202 s on 8 vCPUs (Intel Xeon).", "r²SCAN relaxations and searches for lower states under strain of the perfect supercell, in the DFT code, 4 runs (190 atoms): 194 to 291 s each on 8 vCPUs (AMD EPYC).", "r²SCAN relaxations and searches for lower states under strain, in the DFT code (191 atoms): 1,039 s on 8 vCPUs (Intel Xeon).", "r²SCAN saddle search and search for lower states, in the DFT code (191 atoms): 369 s on 8 vCPUs (AMD EPYC).", "r²SCAN saddle searches and searches for lower states under strain, in the DFT code (191 atoms): 1,570 s on 8 vCPUs (AMD EPYC 9755).", "HSE06 relaxation and search for lower states of the perfect supercell, in the DFT code (190 atoms): 35 s on one H200.", "HSE06 relaxation and search for lower states, in the DFT code (191 atoms): 1,305 s on 8 vCPUs (Intel Xeon).", "HSE06 saddle search and search for lower states, in the DFT code (191 atoms): 1,462 s on 8 vCPUs (Intel Xeon).", "PBEsol relaxation and search for lower states of the perfect supercell, in the DFT code (190 atoms): 55 s on 8 vCPUs (AMD EPYC).", "PBEsol relaxation and search for lower states, in the DFT code (191 atoms): 82 s on 8 vCPUs (AMD EPYC).", "PBEsol saddle search and search for lower states, in the DFT code (191 atoms): 106 s on 8 vCPUs (AMD EPYC)."]}